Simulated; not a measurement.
{"formula": "AgZn3Al4", "space_group": "C2/m", "property": "electric field gradients and quadrupole couplings", "method": {"name": "r²SCAN", "program": "dft", "known_error": "In our tests on 74 crystals, 83 quadrupole couplings of various elements lay typically 10% from the measured ones, and within 25% four times in five, though small ones can be far off."}, "notes": ["The gradients are for atoms at rest. Vzz is the tensor's principal value of largest size. A coupling is the size of eQVzz/h, for the isotope's tabulated quadrupole moment Q (Stone, IAEA, INDC(NDS)-0833, 2021). A site's number counts its element's sites in the structure's order."], "caution": "Some of these results are doubtful; see the notes after them.", "structure": {"cell": {"a": 19.309, "b": 2.826, "c": 4.729, "beta": 105.41}, "sites": [["Ag", "2a", 0, 0, 0], ["Zn", "2d", 0, 0.5, 0.5], ["Zn", "4i", 0.3748, 0, 0.0465], ["Al", "4i", 0.1243, 0, 0.4594], ["Al", "4i", 0.2481, 0, 0.2485]], "relaxed_in": "r²SCAN", "starting_structure": "a calculated one from the Alexandria database"}, "values": {"sites": {"Ag": {"Vzz_1e21_V_per_m2": 3.19, "asymmetry": 0.07}, "Zn1": {"Vzz_1e21_V_per_m2": -1.54, "asymmetry": 0.42, "isotope": "67Zn", "quadrupole_coupling_size_MHz": 4.54, "highest_NQR_line_MHz": 1.32}, "Zn2": {"Vzz_1e21_V_per_m2": -1.42, "asymmetry": 0.68, "isotope": "67Zn", "quadrupole_coupling_size_MHz": 4.18, "highest_NQR_line_MHz": 1.17}, "Al1": {"Vzz_1e21_V_per_m2": 0.09, "asymmetry": 0.81, "Vzz_axis": "at 40° to its shortest bond (to Zn)", "isotope": "27Al", "quadrupole_coupling_size_MHz": 0.314, "highest_NQR_line_MHz": 0.086}, "Al2": {"Vzz_1e21_V_per_m2": 1.02, "asymmetry": 0.5, "Vzz_axis": "at 90° to its shortest bond (to Al)", "isotope": "27Al", "quadrupole_coupling_size_MHz": 3.62, "highest_NQR_line_MHz": 1.04}}}, "ground_state": {"method": "r²SCAN", "program": "dft", "energy_above_hull_meV_per_atom": 56, "magnetic_order": "none"}, "notes_on_the_results": {"notes": ["At Al1, a coarser mesh of k-points changes the gradient by 20%.", "By Löwdin's projections, Al1's p orbital along the axis of Vzz holds 0.99 electrons, and the two across it 0.86 each on average; Al2's p orbital along the axis of Vzz holds 0.81 electrons, and the two across it 0.73 each on average. These counts move charge from anions to cations, so they compare only between sites with like neighbours, and to about 0.03 electron. In our tests an imbalance of under 0.2 electron followed the gradient poorly.", "At Ag, Zn1 and Zn2, a coarser mesh of k-points may change the gradient by up to a quarter, or by 0.04 × 10²¹ V/m² where it is small.", "Where the asymmetry is near 1, Vzz's sign and axis say little."]}, "run_times": {"this_property": ["r²SCAN single point with electric field gradients, 2 runs (8 atoms): 16 s (1,536 k-points) and 23 s (3,240 k-points) on 16 vCPUs (AMD EPYC).", "r²SCAN single point (8 atoms, 784 k-points): 7 s on 16 vCPUs (AMD EPYC).", "Together these used 12 vCPU-minutes."]}}